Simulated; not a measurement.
{"formula": "CuMnPdO4", "space_group": "Imma", "property": "refractive index and optical absorption", "method": {"name": "r²SCAN+U by independent particles, moved to HSE06's gap, without excitons, local fields, phonons or spin–orbit coupling", "program": "dft", "known_error": "We have no test on magnets, and in our tests on 54 other crystals with direct gaps over 1.2 eV, it missed the refractive index measured below the gap by 3% on average."}, "notes": ["HSE06 can hold up moments and open a false gap in a compound that is really a metal, as many with one d electron or a mixed valence are.", "The onsets share the error of HSE06's gap. In our tests on 44 magnetic insulators of 3d metals, HSE06 missed the measured gap, mostly an edge of absorption, by 0.7 eV on average, and was usually too wide.", "Coordinates of k are in the reciprocal axes of the conventional cell.", "The remaining notes are on the crystal's structure and ground state.", "r²SCAN binds monovalent Cu in oxides too weakly against divalent Cu and the metal, by about 0.1 eV for each Cu atom in our test against measurement. So it makes Cu₂O unstable against CuO and Cu, though the real one is stable.", "In our tests on oxides, the gap in r²SCAN with a U missed measured ones by 0.5 eV on average, and was about as often too wide as too narrow.", "r²SCAN+U can choose the wrong magnetic order, or give one to a crystal that really has none."], "caution": "Some of these results are doubtful; see the notes after them.", "structure": {"cell": {"a": 5.798, "b": 6.017, "c": 8.805}, "sites": [["Cu", "4e", 0, 0.25, 0.6392], ["Mn", "4c", 0.25, 0.25, 0.25], ["Pd", "4a", 0, 0, 0], ["O", "8h", 0, 0.0299, 0.2323], ["O", "8i", 0.2368, 0.25, 0.9996]], "relaxed_in": "r²SCAN+U (U = 1.7 eV on Mn)", "starting_structure": "a calculated one from the Alexandria database"}, "values": {"refractive_index_at_long_wavelengths": 3.67, "electronic_permittivity": 13.5, "refractive_index_at_589_nm": 3.75, "refractive_index_at_589_nm_by_polarisation": {"along a": 2.79, "along b": 4.39, "along c": 4.17}, "birefringence_at_long_wavelengths": 0.646, "birefringence_at_589_nm": 1.601, "abbe_number": null, "onset_of_direct_absorption_at_1_per_μm_eV": 1.18, "onset_above_band_gap_eV": 0.45, "onset_of_direct_absorption_at_10_per_μm_eV": 1.32, "direct_absorption_at_589_nm_per_μm": 63, "efficiency_of_an_ideal_solar_cell_0.5_μm_thick_by_direct_absorption_percent": 16.6}, "ground_state": {"method": "r²SCAN+U", "program": "dft", "energy_above_hull_meV_per_atom": 100, "magnetic_order": "antiferromagnetic"}, "notes_on_the_results": {"notes": ["Every transition is moved up by 0.66 eV, which makes the least direct gap 1.17 eV, as in HSE06. The band gap in HSE06 is 0.73 eV, and without phonons nothing is absorbed between the two.", "The transition across r²SCAN+U's least direct gap, at a point near k = (0.44, 0.41, 0.13), is weak: its Kane energy 2|p|²/m is 0.03 eV, as a mean over polarisations (0.01 along a, 0.00 along b and 0.07 along c). No transition at that point up to 3.0 eV higher has a mean Kane energy of 1 eV.", "Some polarisation reaches 1 per μm at 1.17 eV, and at 1.28 eV all of them do, a spread of 0.11 eV. By axis, it is first reached at 1.18 eV along a, 1.28 eV along b and 1.17 eV along c.", "Up to 8 eV, the mean ε₂, smoothed by 0.1 eV, has peaks of 24 at 2.0 eV and 6.8 at 5.1 eV.", "Light of 589 nm lies above the direct gap, so the index there is the real part of a complex one, which we haven't tested and which can change fast with the wavelength. The mean index doesn't rise from 656 nm to 486, where it is 4.72 and 2.05, so it has no Abbe number.", "Sunlight (AM1.5G) offers 59.0 mA/cm² above the band gap of 0.73 eV, of which a film 500 nm thick on a mirror, with no reflection at its front, absorbs 40.8 by direct transitions. With only the radiative loss of a perfect absorber with that gap, a film's efficiency would be 16.6%. With so indirect a gap a real film also absorbs with a phonon's help, as silicon does, and could be far more efficient. That is as uncertain as the absorption near the edge.", "The shift exceeds the gap that it corrects, so the strength of the absorption near the edge is uncertain. Where that absorption is strong, the index is uncertain too, even at long wavelengths. In a magnet one shift for all transitions is crude, and those within an ion's own shell, which colour many such crystals, are missing."]}, "run_times": {"this_property": ["HSE06 single point with band energies, 2 runs (14 atoms, 48 k-points, bands at 7 k-points, spin-polarised): 38 to 47 s each on 16 vCPUs (AMD EPYC).", "PBEsol+U single point, 2 runs (14 atoms, 16 k-points, spin-polarised): 8 to 9 s each on 4 vCPUs (AMD EPYC).", "PBEsol+U search for the lowest filling of the orbitals (14 atoms, 16 k-points, spin-polarised, light settings): 8 s on 4 vCPUs (AMD EPYC).", "r²SCAN+U single point with independent-particle optics (14 atoms, 245 k-points, 133 bands, k·p interpolation between the k-points, spin-polarised): 50 s on 16 vCPUs (AMD EPYC).", "r²SCAN+U single point with independent-particle optics (14 atoms, 245 k-points, 1 k-point for the optics, 38 empty bands, spin-polarised): 39 s on 16 vCPUs (AMD EPYC).", "Together these used 48 vCPU-minutes."]}}